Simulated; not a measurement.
{"formula": "K3AgNp2S6", "space_group": "C2/m", "property": "altermagnetism and spin splitting", "method": {"name": "r²SCAN+rVV10", "program": "dft", "known_error": "Its classing of a given order agreed with a second analysis for all 137 antiferromagnets in our tests, so it is as sure as the calculated order and structure."}, "notes": ["These values belong to the calculated collinear order, which may well not be the real one, and another order would have others.", "The values leave out spin–orbit coupling.", "The remaining notes are on the crystal's structure and ground state.", "A partly filled 5f shell has several states in r²SCAN, and a calculation can end in one that is up to 0.1 eV per atom above the lowest, with another gap and another ranking of the magnetic orders.", "The moments on neptunium are the spins alone, without the orbital moment, which opposes the spin and is usually as large or larger. The real moments on neptunium, and their order, may be quite different, or they may vanish.", "r²SCAN puts the filled 5f levels of neptunium too high and the empty ones too low, so the real gap may be much wider than r²SCAN's.", "r²SCAN+rVV10 can choose the wrong magnetic order, or give one to a crystal that really has none."], "structure": {"cell": {"a": 6.97, "b": 12.087, "c": 7.609, "beta": 107.5}, "sites": [["K", "2a", 0, 0, 0], ["K", "4g", 0, 0.3435, 0], ["Ag", "2d", 0, 0.5, 0.5], ["Np", "4h", 0, 0.1676, 0.5], ["S", "4i", 0.2172, 0, 0.7018], ["S", "8j", 0.2459, 0.323, 0.7081]], "relaxed_in": "r²SCAN+rVV10", "starting_structure": "a calculated one from the Alexandria database"}, "values": {"is_altermagnet": false, "largest_spin_moment_within_a_sphere_μB": 2.94}, "ground_state": {"method": "r²SCAN+rVV10", "program": "dft", "energy_above_hull_meV_per_atom": 29, "magnetic_order": "antiferromagnetic"}, "notes_on_the_results": {"notes": ["In the calculated order, spins are parallel out to 4.01 Å, and opposed in all of the Np–Np pairs at 4.05 Å. The real crystal's pattern can be another.", "It isn't an altermagnet, since a translation takes one spin's atoms to the other's, which makes the two spins' bands the same at every k-point. None of the orders that were searched is one."]}}